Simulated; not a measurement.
{"formula": "BaAcAlS4", "space_group": "P2_1/m", "property": "orbital make-up of the electronic states", "method": {"name": "r²SCAN+rVV10, with Löwdin's projections of the states", "program": "our DFT code", "known_error": "In our tests on 61 crystals, our DFT code and VASP agreed within 0.05 eV on a centre and 1 point on a share nine times in ten, but another choice of orbitals often changes a share by 10 to 60% of itself, and typically moves a centre by 0.1 eV, or by 0.3 for an early metal's d and 0.7 for a metal's p."}, "notes": ["Our DFT code projects the states on free atoms' orbitals, made orthogonal by Löwdin's method, and our own script averages over energy, so counts and shares are approximate.", "A shell's centre is the mean energy of the middle 80% of its filled states, over all its element's atoms, and its marks are the means around their 10% and 90% points. Its count includes its share of the bonds, so a formally empty shell has one too.", "Energies are from the valence-band top, and states are counted down to −12 eV, or −17 for Ba 5p, Al 3p, Ac 6d and S 3p. A shell may have gaps between its marks, so its centre is a mean and needn't be a level. Weight in a distant band can pull a mark far out, and the centre too.", "The shares of the highest filled and the lowest empty state are means over any states that are degenerate with them. Those within 0.3 eV can differ, since a flatter band nearby can outweigh that state.", "The rest of the states lies in shells that aren't named, such as most elements' outer s, or in no orbital, as between the atoms. Most metals' empty p shells aren't projected on, so their neighbours' counts and shares take in part of that weight.", "The empty d shell of Ba is projected on for the shares, and not for the counts.", "The d shells of Ba and Ac are wide enough to take in part of the neighbours' states, so their weight in the filled states can be too high.", "The f shell of Ac is empty in the free atom, so its count is mixed in from other states, and its weight in the filled states depends much on the projection.", "These states are calculated without spin–orbit coupling, which would split Ba 5p.", "The remaining notes are on the crystal's structure and ground state.", "The gap in r²SCAN+rVV10 is typically 20 to 30% too narrow, by our tests."], "structure": {"cell": {"a": 6.742, "b": 6.711, "c": 8.625, "beta": 108.18}, "sites": [["Ba", "2e", 0.2255, 0.25, 0.4302], ["Al", "2e", 0.7184, 0.25, 0.8029], ["Ac", "2e", 0.275, 0.25, 0.948], ["S", "2e", 0.9005, 0.25, 0.0699], ["S", "2e", 0.9161, 0.25, 0.6387], ["S", "4f", 0.5037, 0.0054, 0.246]], "relaxed_in": "r²SCAN+rVV10", "starting_structure": "a calculated one from the Alexandria database"}, "values": {"filled_shells": {"Ba 5p": {"electrons_per_atom": 6.0, "centre_eV": -12.32, "lower_mark_eV": -12.9, "upper_mark_eV": -11.3}, "Al 3p": {"electrons_per_atom": 1.7, "centre_eV": null, "lower_mark_eV": null, "upper_mark_eV": -2.3}, "Ac 6d": {"electrons_per_atom": 1.7, "centre_eV": null, "lower_mark_eV": null, "upper_mark_eV": -1.2}, "Ac 5f": {"electrons_per_atom": 0.5, "centre_eV": -2.83, "lower_mark_eV": -10.7, "upper_mark_eV": -0.8}, "S 3p": {"electrons_per_atom": 4.9, "centre_eV": -1.92, "lower_mark_eV": -3.8, "upper_mark_eV": -0.8}}, "shares_within_0.3_eV_of_the_valence_band_top_percent": {"S 3p": 93, "Ac 5f": 2, "Ba 5d": 1, "Ac 6d": 1, "the rest": 3}, "shares_within_0.3_eV_of_the_conduction_band_bottom_percent": {"Ac 6d": 46, "Ba 5d": 34, "S 3p": 7, "Al 3p": 3, "Ac 5f": 2, "the rest": 9}, "shares_of_the_highest_filled_state_percent": {"S 3p": 95, "Ac 6d": 1, "Ba 5d": 1, "the rest": 2}, "shares_of_the_lowest_empty_state_percent": {"Ac 6d": 47, "Ba 5d": 36, "S 3p": 6, "Al 3p": 2, "Ac 5f": 1, "the rest": 8}}, "ground_state": {"method": "r²SCAN+rVV10", "program": "our DFT code", "energy_above_hull_meV_per_atom": 0, "magnetic_order": "none"}, "notes_on_the_results": {"notes": ["Part of Al 3p lies far down, among the s bands, which pull its lower mark down to −13.1 eV, and can pull its centre too, which comes out at −6.50 eV, so neither is given as a value.", "Part of Ac 6d lies far down, among the s bands, which pull its lower mark down to −12.0 eV, and can pull its centre too, which comes out at −3.83 eV, so neither is given as a value.", "The highest energy at which Ba 5p holds most of the states is −12.16 eV, with no empty range between that and the next filled states."]}, "run_times": {"this_property": ["Our DFT code, r²SCAN+rVV10 single point with density of states, 2 runs (14 atoms, 48 k-points, 567-point k-mesh for the density of states): 50 to 71 s each on 16 vCPUs (Intel Xeon).", "Of these, the runs added for the analysis of the shells (methods run: r²SCAN+rVV10) used 13 vCPU-minutes.", "Of these, the runs added for the analysis of the band edges (methods run: r²SCAN+rVV10) used 19 vCPU-minutes.", "A calculation may also rest on runs that weren't added for it."]}}